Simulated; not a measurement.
{"formula": "Ag4Zn8Ge", "space_group": "Pmm2", "property": "plasma frequency and Fermi velocity", "method": {"name": "r²SCAN", "program": "The DFT code and BoltzTraP2 26.3.1", "known_error": "In our tests on 28 metals, its plasma frequencies missed the measured ones by 13% in the median and were mostly too high, most of all in the magnets Fe and FeSn, at 1.7 and 2.6 times the measured."}, "notes": ["BoltzTraP2 interpolated the bands from 2975 irreducible k-points. The sums over the Fermi surface are at 300 K, without spin–orbit coupling. The plasma frequency is Drude's, unscreened. All electrons are taken to have one mean free path λ, which isn't calculated. Correlations that make electrons heavier are left out."], "structure": {"cell": {"a": 3.806, "b": 3.954, "c": 14.007}, "sites": [["Ag", "1a", 0, 0, 0], ["Ag", "1b", 0, 0.5, 0.1483], ["Ag", "1c", 0.5, 0, 0.4257], ["Ag", "1d", 0.5, 0.5, 0.5775], ["Zn", "1a", 0, 0, 0.2869], ["Zn", "1a", 0, 0, 0.5661], ["Zn", "1b", 0, 0.5, 0.431], ["Zn", "1b", 0, 0.5, 0.8547], ["Zn", "1c", 0.5, 0, 0.146], ["Zn", "1c", 0.5, 0, 0.8579], ["Zn", "1d", 0.5, 0.5, 0.2883], ["Zn", "1d", 0.5, 0.5, 0.9955], ["Ge", "1a", 0, 0, 0.7406]], "relaxed_in": "r²SCAN", "starting_structure": "a calculated one from the Alexandria database"}, "values": {"plasma_frequency_eV": 6.51, "rms_fermi_velocity_1e5_m_per_s": 9.67, "resistivity_times_mean_free_path_1e-16_ohm_m2": 12.0, "lowest_plasma_frequency_eV": 5.27, "highest_plasma_frequency_eV": 7.16, "resistivity_times_mean_free_path_along_best_axis_1e-16_ohm_m2": 10.3, "resistivity_times_mean_free_path_along_worst_axis_1e-16_ohm_m2": 16.6}, "ground_state": {"method": "r²SCAN", "program": "dft", "energy_above_hull_meV_per_atom": 102, "magnetic_order": "none"}, "notes_on_the_results": {"notes": ["The plasma frequency is 7.16 eV along a, 6.95 along b and 5.27 along c, with a root mean square of 6.51. On their own k-mesh, these sums have 0.28 states per eV and atom at the Fermi level.", "The resistivity times λ is 10.3 × 10⁻¹⁶ Ω m² along a, 10.6 along b and 16.6 along c, with a harmonic mean of 12.0."]}, "run_times": {"this_property": ["r²SCAN single point with band energies, 11 runs (13 atoms, 196 k-points): from 27 s (bands at 78 k-points) to 1.7 min (bands at 992 k-points) on 16 vCPUs, summing to 12 min.", "BoltzTraP2, band interpolation and Boltzmann transport, 5 runs (13 atoms, 7 bands): from 12 s (78 irreducible k-points) to 62 s (2,975 irreducible k-points) on 4 vCPUs (AMD EPYC), summing to 2.1 min.", "Together these used 3.2 vCPU-hours."]}}